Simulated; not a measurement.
{"formula": "La8Sn2Si", "space_group": "C2/m", "property": "magnetic ground state among collinear orders", "method": {"name": "r²SCAN", "program": "dft", "known_error": "On metals with no moment on V to Ni or in an f shell in our tests, it told rightly whether a magnet has a net moment or is an antiferromagnet in 4 of 7, gave moments to 7 of 18 that have no magnetic order, and made weak magnets' moments several times too large. Its competing phases and elements may have used any of our builds. Put on one zero, their energies agreed within 0.13 meV per atom in nine of ten, but about one magnetic run in fifty ended in another state."}, "notes": ["The moments are spins alone, and a site's is that within a sphere whose radius is about 0.4 of its atom's shortest bond.", "A label such as La2 counts that element's sites, in the structure's order.", "The values with spin–orbit coupling rest on a further run, with no atom moved and the spins started along c. All the others leave it out.", "The polarisation is averaged over about 0.1 eV."], "caution": "Some of these results are doubtful; see the notes after them.", "values": {"magnetic_order": "ferromagnetic", "kind_of_order_is_decided_in_this_method": false, "net_moment_μB_per_formula_unit": 0.9, "magnetisation_T": 0.03, "site_moments_μB": {"La2": 0.04, "La3": 0.16}, "spin_polarisation_at_fermi_level_percent": 10, "with_spin_orbit": {"sizes_of_spin_moments_μB": {"La": {"from": 0.03, "to": 0.16}}, "net_spin_moment_μB_per_formula_unit": 1.04}, "without_it_on_the_same_k_points": {"sizes_of_spin_moments_μB": {"La": {"from": 0.03, "to": 0.16}}, "net_spin_moment_μB_per_formula_unit": 1.04}, "list_of_orders": [{"order": "spins opposed in all of the La3–La3 pairs at 8.44 Å", "energy_meV_per_magnetic_atom": -0.5}, {"order": "parallel spins (0.1 μB on La)", "energy_meV_per_magnetic_atom": 0}, {"order": "no moments", "energy_meV_per_magnetic_atom": 3.5}]}, "structure": {"cell": {"a": 19.74, "b": 5.37, "c": 7.028, "beta": 108.18}, "sites": [["La", "4i", 0.0846, 0, 0.4586], ["La", "4i", 0.1523, 0, 0.9946], ["La", "4i", 0.2789, 0, 0.6957], ["La", "4i", 0.4999, 0, 0.2289], ["Sn", "4i", 0.3313, 0, 0.2727], ["Si", "2a", 0, 0, 0]], "relaxed_in": "r²SCAN", "starting_structure": "a calculated one from the Alexandria database"}, "ground_state": {"method": "r²SCAN", "program": "dft", "energy_above_hull_meV_per_atom": 76}, "notes_on_the_results": {"notes": ["By their coarse meshes of k-points, the list's energies can be several meV off.", "The magnetic order is undecided, since the lowest states are too close to rank with confidence. One of them has opposed spins and no net moment, and the values are for another. DFT often gives a metal weak moments that the real one lacks, so this one's may not be real.", "No state is clearly lower than this one, of those found from 14 collinear starts. The list's distances and energies, per magnetic atom, are from rougher runs with fewer k-points, on the structure relaxed from parallel spins. With the full k-points, and relaxed only where that promised a gain, the best other state lies 0.5 meV per magnetic atom higher. One rougher run, whose opposed spins are slight within the atomic spheres, ended 3.3 meV per magnetic atom above parallel spins, and isn't counted among the other states. The atoms that count as magnetic here are 1/4 of the La."]}}